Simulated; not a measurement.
{"reaction": "[VO(C₆H₇O₇)(OH)(H₂O)]⁺ ⇌ [VO(C₆H₆O₇)(OH)(H₂O)] + H⁺", "what": "Loss of a proton from V(V) with 1 × citrate, at a net charge of +1", "ligand": {"name": "citrate", "as_a_neutral_molecule": "C₆H₈O₇", "SMILES_without_its_movable_protons,_and_with_its_donors_numbered": "[O-:1]C(CC([O-:4])=[O:5])(CC([O-:6])=[O:7])C([O-:2])=[O:3]"}, "about": "An equilibrium in water at 25 °C and infinite dilution, of the sort that decides what wet etches, cleans and polishes dissolve and keep in solution. A complex here has one central atom, and is given in its lowest form found, with whatever number of bound waters that has. Ions and ligands are crossed to fill series, so many of these species would really precipitate, polymerise or react further, or form too slowly to be seen, and none of that is considered.", "series": ["Loss of a proton from M(V) with 1 × citrate, at a net charge of +1", "Loss of a proton from V(V) with 1 × L, at a net charge of +1", "Loss of a proton from V(V) with n × citrate, at a net charge of +1", "Loss of a proton from V(V) with 1 × citrate, at a net charge of q"], "method": {"solvent": "There are two models of the water, both inside a continuum. The fuller one gives each solute 12 explicit outer waters, beyond any that are bound to its centre. The other has no outer waters. The continuum has no hydrogen bonds, and hydrates small or highly charged ions too weakly, so without outer waters a reaction that neutralises charge is often too favourable by many powers of ten.", "structures": "The learned potential OrbMol-v2, with a cheap continuum and corrections from DFT, searched the number of bound waters, the donors, the protons' places, the shape and the conformation. The lowest forms were then relaxed in B3LYP-D4 by PySCF, in C-PCM water with SMD's radii, with def2-SVP on H to F, def2-TZVP on heavier atoms (less the main groups' f functions), and diffuse functions on N, chalcogens and halogens. They were ranked by their free energy in ωB97M-V, the main method, less 8 kJ/mol for each bound water, which is our estimate of its gain from outer waters. The lowest was given outer waters, as were any close second and any likely form with one or two more bound waters, which may last only among outer ones. The lowest of those was then taken, by that method and the potential's vibrations, or by DFT's own where those were in doubt. It's used in every method. The model with no outer waters uses the form from which that cluster was begun, which needn't be its own lowest. Except under its clusters, a species is described below as it is with no outer waters.", "outer_waters": "The learned potential searched about 250 arrangements of the outer waters on that form, and B3LYP-D4 relaxed the whole of the likeliest cluster in which the solute keeps its protons and ligands. Its vibrations are from one-sided differences of DFT's forces, less the potential's estimate of their anharmonic error. A solute X has the chemical potential of X(H₂O)₁₂, less that of (H₂O)₁₂ at a twelfth of the liquid's concentration. One minimum so stands for the liquid's many arrangements. Bound waters may come off as it relaxes, which leaves more than 12 outer ones, and those further ones are subtracted at water's own chemical potential. The solute's conformation isn't searched again among the waters, so it may keep an inner hydrogen bond that they would really open. A free ligand, or an ion with only water's ligands, usually has the mean of two or three independent searches. Any CCSD(T) value with outer waters is ωB97M-V's, plus what CCSD(T) changes in the reaction without them, in which each proton is for this counted as H₃O⁺ less H₂O. There is none if a species has another form among the waters.", "free_energies": "All methods share the terms for nuclear motion: a rigid rotor with B3LYP-D4's unscaled harmonic vibrations, from differences of its forces, with Grimme's free-rotor entropy for modes under about 100 cm⁻¹. Small imaginary wavenumbers, which waters' nearly free turns often give, count as real. The terms include the spin's multiplicity and the symmetry number, which for a complex and its clusters is that of its donors on the nearest ideal polyhedron, halved if it's chiral and its ligand isn't. A linear complex has the whole molecule's, if that is larger. Other forms, conformers and orbital degeneracy aren't counted. Solutes are at 1 mol/L, and water is the pure liquid.", "stand_ins": "So it searched again, with a closed-shell element standing in for the centre, for the outer waters of [VO(C₆H₇O₇)(OH)(H₂O)]⁺, and for the outer waters of [VO(C₆H₆O₇)(OH)(H₂O)]. DFT relaxed both results with the real element, and the second was taken if it was clearly lower or a new form.", "energies": "Final energies are single points by PySCF, in the def2-TZVPD basis with density fitting, in SMD's continuum of water at 25 °C, with SMD18's radii for Br and I and at least 2 Å for each metal. Elements past Kr have def2's scalar-relativistic core potentials, and there is no other relativity, no spin–orbit coupling and no counterpoise correction. The second continuum is C-PCM, with 1.2 times the van der Waals radii (1.32 Å for H, and at least 2.4 Å for metals) and no surface tensions. The values in a vacuum are on the same structures. There most ions with two or more negative charges don't bind their last electrons, which only the basis holds in.", "water": "With outer waters, a water molecule's chemical potential is the step from (H₂O)₁₂ to (H₂O)₁₃, by the means of about 16 searches of each. Without them, it's that of one molecule in the continuum, at 55.34 mol/L.", "protons": "With outer waters, the proton's chemical potential is calculated, as the step from (H₂O)₁₂ to H⁺(H₂O)₁₂. Without them it isn't calculated: its hydration free energy is −1112.5 kJ/mol, which Tissandier and colleagues derived from measurements (as given by Kelly, Cramer and Truhlar, J. Phys. Chem. B 111, 408).", "properties": "Charges, spins and Wiberg's bond orders are of ωB97M-V's orbitals in SMD, in intrinsic atomic orbitals that are built on the free atoms' Hartree–Fock orbitals. The frontier levels are that calculation's too, where the lowest empty one is often a diffuse state, and the dipole is about the centre of mass.", "tests": "Of 464 species that were searched again with twice the starts, 13 came out over 14 kJ/mol lower with outer waters, which is 2.5 powers of ten in a constant, and 13 as much higher. The largest fall was 25 kJ/mol. Of 925 searches of outer waters on ions that had several, 1 ended over 25 kJ/mol above their middle one, or the lower of two. Such a stray is left out, but wouldn't be noticed in a complex with a ligand, which nearly always has only one. In 189 reactions with no outer waters, ωB97M-V/def2-QZVPPD was 2.9 kJ/mol from the main method on average (4.2% of their free energies' mean size). In 189 reactions with no outer waters, ωB97M-V by Psi4 was 0.9 kJ/mol from the main method on average (1.3% of their free energies' mean size).", "runs": "The runs below include those on rival forms, whose warnings needn't apply to the forms that are used."}, "results": [{"model": "with 12 outer waters", "equation": "[VO(C₆H₇O₇)(OH)(H₂O)]⁺ ⇌ [VO(C₆H₆O₇)(OH)(H₂O)] + H⁺", "known_error": "Against 183 pKa values of complexes and oxoacids that were measured, or follow from measured constants, ωB97M-V's values with 12 outer waters were 1.6 powers of ten off on average (26% of their mean size), with a mean error of −0.3. The other methods' average misses were: PBE0-D3(BJ) 2.2, r²SCAN-D4 2.6, CCSD(T) 2.1 (on 81). Between like-charged cases that differ only in the ion or the ligand, the 1548 changes were off by 55% of their measured mean size, and 90% of the 1221 of a power of ten or more had the right sign. Within one oxidation state, the 563 changes were off by 80% of their measured mean size, and 85% of the 362 of a power of ten or more had the right sign. The check of ωB97M-V, whose marks were 2 powers of ten, 50% and 85%, was missed. For the 50 with this case's charges, the mean error was −0.1, with a standard deviation of 2.5. For the 3 with this ion, the mean error was −1.4. For the 13 with this ligand, the mean error was −0.9, with a standard deviation of 1.4.", "scatter": "Independent searches of one solute's outer waters scatter by about 6 kJ/mol, which here is a standard deviation of about 1.4 in the value.", "pKa": {"ωB97M-V": -1.9, "PBE0-D3(BJ)": -2.3, "r²SCAN-D4": -3.0}, "agreement": "The 3 methods agree in sign, and span 1.1, or 58% of ωB97M-V's value. They share the structures and the model of the water, whose errors aren't in that spread."}, {"model": "with no outer waters", "equation": "[VO(C₆H₇O₇)(OH)(H₂O)]⁺ ⇌ [VO(C₆H₆O₇)(OH)(H₂O)] + H⁺", "known_error": "Against 184 pKa values of complexes and oxoacids that were measured, or follow from measured constants, ωB97M-V's values with no outer waters were 3.7 powers of ten off on average (61% of their mean size), with a mean error of −1.6. The other methods' average misses were: PBE0-D3(BJ) 3.7, r²SCAN-D4 3.6, LC-ωPBE-D3(BJ) 3.8, CCSD(T) 4.3 (on 98). Between like-charged cases that differ only in the ion or the ligand, the 1583 changes were off by 91% of their measured mean size, and 87% of the 1256 of a power of ten or more had the right sign. Within one oxidation state, the 564 changes were off by 118% of their measured mean size, and 85% of the 363 of a power of ten or more had the right sign. The check of ωB97M-V, whose marks were 2 powers of ten, 50% and 85%, was missed. For the 50 with this case's charges, the mean error was −2.6, with a standard deviation of 3.1. For the 3 with this ion, the mean error was −3.5. For the 13 with this ligand, the mean error was −1.4, with a standard deviation of 2.1.", "pKa": {"ωB97M-V": -7.3, "PBE0-D3(BJ)": -5.4, "r²SCAN-D4": -6.8, "LC-ωPBE-D3(BJ)": -4.7}, "agreement": "The 4 methods agree in sign, and span 2.6, or 36% of ωB97M-V's value. They share the structures and the model of the water, whose errors aren't in that spread.", "in_another_continuum": {"ωB97M-V in C-PCM": -8.9}}], "free_energy's_parts_kJ_per_mol": {"ωB97M-V energy in a vacuum": 968.0, "ωB97M-V SMD solvation": 153.9, "the protons' cited hydration": -1112.5, "B3LYP-D4 nuclear motion, with spin and symmetry": -51.0, "total with no outer waters": -41.6, "ωB97M-V change to the model with outer waters": 30.6, "total with 12 outer waters": -11.0}, "species": [{"species": "[VO(C₆H₇O₇)(OH)(H₂O)]⁺", "spin": "singlet", "coordination_number": 6, "shape": "distorted octahedral", "opposite_each_other": ["H₂O and alcohol O of C₆H₇O₇", "O and carboxyl O (like atom 2) of C₆H₇O₇", "OH and carboxyl O (like atom 4) of C₆H₇O₇"], "bonds_to_the_centre": [{"donor": "alcohol O of C₆H₇O₇", "B3LYP-D4_lengths_Å": [1.802], "ωB97M-V_bond_orders": [0.88]}, {"donor": "carboxyl O (like atom 4) of C₆H₇O₇", "B3LYP-D4_lengths_Å": [2.098], "ωB97M-V_bond_orders": [0.3]}, {"donor": "carboxyl O (like atom 2) of C₆H₇O₇", "B3LYP-D4_lengths_Å": [2.375], "ωB97M-V_bond_orders": [0.13]}, {"donor": "O", "B3LYP-D4_lengths_Å": [1.569], "ωB97M-V_bond_orders": [2.13]}, {"donor": "OH", "B3LYP-D4_lengths_Å": [1.779], "ωB97M-V_bond_orders": [1.01]}, {"donor": "H₂O", "B3LYP-D4_lengths_Å": [2.057], "ωB97M-V_bond_orders": [0.34]}], "ωB97M-V_charges_e": {"V": 1.47, "C₆H₇O₇": -0.03, "OH": -0.28, "O": -0.38, "H₂O": 0.23}, "the_ligands'_movable_protons_are_on": {"carboxyl O (like atom 4)": 2, "carboxyl O (like atom 2)": 1}, "most_positive_proton": {"on": "O", "ωB97M-V_charge_e": 0.455, "B3LYP-D4_bond_length_Å": 0.973}, "ωB97M-V_levels_eV": {"highest filled": -10.945, "lowest empty": -1.152}, "ωB97M-V_dipole_D": 14.09, "ωB97M-V_SMD_solvation_energy_kJ_per_mol": -347.3, "B3LYP-D4_zero_point_energy_kJ_per_mol": 487.3, "symmetry_number": 0.5, "searched": {"relaxations by the learned potential": 308, "constitutions ranked by DFT": 32, "forms that DFT began to relax": 9}, "other_forms": [{"form": "[VO(C₆H₇O₇)(OH)(H₂O)₂]⁺", "spin": "singlet", "shape": "octahedral", "donors": {"alcohol O of C₆H₇O₇": 1, "carboxyl O (like atom 2) of C₆H₇O₇": 1, "OH": 1, "O": 1, "H₂O": 2}, "the_ligands'_movable_protons_are_on": {"carboxyl O (like atom 4)": 2, "carboxyl O (like atom 2)": 1}, "free_energy_above_it_with_no_outer_waters_kJ_per_mol": {"ωB97M-V": 5.6, "PBE0-D3(BJ)": 5.2, "r²SCAN-D4": 4.0, "LC-ωPBE-D3(BJ)": 9.2}}, {"form": "[VO(C₆H₆O₇)(H₂O)₂]⁺", "spin": "singlet", "shape": "octahedral", "donors": {"alcohol O of C₆H₆O₇": 1, "carboxyl O (like atom 4) of C₆H₆O₇": 1, "carboxyl O (like atom 2) of C₆H₆O₇": 1, "H₂O": 2, "O": 1}, "the_ligands'_movable_protons_are_on": {"carboxyl O (like atom 4)": 2}, "free_energy_above_it_with_no_outer_waters_kJ_per_mol": {"ωB97M-V": 11.9, "PBE0-D3(BJ)": 7.6, "r²SCAN-D4": 5.6, "LC-ωPBE-D3(BJ)": 10.9}}], "B3LYP-D4_harmonic_wavenumbers_cm⁻¹": "50 62 66 75 90 114 120 148 152 178 201 214 224 234 249 261 295 305 322 360 383 400 413 446 480 484 498 502 543 573 598 629 644 677 684 690 713 722 748 794 818 896 936 944 945 1066 1080 1093 1162 1195 1200 1218 1222 1274 1289 1317 1366 1382 1407 1448 1477 1569 1654 1723 1772 3066 3072 3128 3135 3652 3668 3712 3717 3729 3790", "B3LYP-D4_atoms_Å": "V 0.000 0.000 0.000; O -0.986 0.735 -1.317; C -1.551 -0.025 -2.361; C -2.847 -0.676 -1.835; C -2.660 -1.381 -0.524; O -1.658 -1.270 0.200; O -3.659 -2.137 -0.168; C -1.855 0.890 -3.545; C -0.603 1.508 -4.126; O -0.764 2.577 -4.906; O 0.513 1.065 -3.939; C -0.548 -1.142 -2.694; O 0.296 -1.448 -1.860; O -0.732 -1.758 -3.831; H -3.277 -1.379 -2.564; H -3.597 0.115 -1.665; H -2.554 1.675 -3.219; H -2.358 0.323 -4.346; O 1.675 0.466 -0.380; O -0.308 0.949 1.211; O 0.734 -1.636 1.008; H 2.051 0.033 -1.169; H -1.694 2.860 -4.969; H 1.601 -1.971 0.717; H 0.138 -2.403 1.075; H -0.092 -2.491 -3.942; H -3.501 -2.545 0.708", "forms_compared_with_outer_waters": {"about": "Each is from its own search, and as DFT left it. Their free energies are by ωB97M-V and the learned potential's vibrations, and are unsure by about 10 kJ/mol. ", "forms": [{"form": "[VO(C₆H₇O₇)(OH)(H₂O)]⁺", "spin": "singlet", "shape": "octahedral", "donors": {"alcohol O of C₆H₇O₇": 1, "carboxyl O (like atom 4) of C₆H₇O₇": 1, "carboxyl O (like atom 2) of C₆H₇O₇": 1, "OH": 1, "O": 1, "H₂O": 1}, "the_ligands'_movable_protons_are_on": {"carboxyl O (like atom 4)": 2, "carboxyl O (like atom 2)": 1}, "free_energy_kJ_per_mol": 0}, {"form": "[VO(C₆H₇O₇)(OH)(H₂O)₂]⁺", "spin": "singlet", "shape": "octahedral", "donors": {"alcohol O of C₆H₇O₇": 1, "carboxyl O (like atom 2) of C₆H₇O₇": 1, "OH": 1, "O": 1, "H₂O": 2}, "the_ligands'_movable_protons_are_on": {"carboxyl O (like atom 4)": 2, "carboxyl O (like atom 2)": 1}, "free_energy_kJ_per_mol": 9}]}, "its_clusters_with_outer_waters": [{"hydrogen_bonds_given_to_the_outer_waters": 6, "hydrogen_bonds_taken_from_them": 4, "ωB97M-V_charge_on_them_e": 0.55, "B3LYP-D4_bonds_to_the_centre_Å": {"alcohol O of C₆H₇O₇": [1.83], "carboxyl O (like atom 4) of C₆H₇O₇": [2.125], "carboxyl O (like atom 2) of C₆H₇O₇": [2.291], "O": [1.579], "OH": [1.769], "H₂O": [2.0]}, "ωB97M-V_chemical_potential_less_that_with_no_outer_waters_kJ_per_mol": -57.7}], "the_first_cluster's_B3LYP-D4_atoms_Å": "V 0.000 0.000 0.000; O -0.974 0.879 -1.275; C -1.855 0.197 -2.142; C -3.185 -0.035 -1.399; C -2.998 -0.725 -0.075; O -1.909 -0.771 0.525; O -4.058 -1.282 0.416; C -2.079 1.041 -3.400; C -0.760 1.376 -4.069; O -0.472 2.634 -4.302; O 0.025 0.492 -4.401; C -1.221 -1.175 -2.420; O -0.339 -1.554 -1.648; O -1.706 -1.891 -3.382; H -3.894 -0.610 -2.010; H -3.644 0.946 -1.191; H -2.635 1.944 -3.124; H -2.685 0.470 -4.119; O 1.640 0.154 -0.645; O 0.021 1.050 1.179; O 0.473 -1.675 0.985; H 1.824 -0.206 -1.567; H -1.152 3.304 -3.950; H 1.264 -2.183 0.619; H -0.239 -2.371 1.142; H -1.229 -2.808 -3.408; H -3.851 -1.812 1.305; O -1.996 -4.661 -0.949; H -2.865 -4.261 -1.190; H -1.417 -4.506 -1.725; O -0.449 -4.114 -3.257; H 0.512 -3.894 -3.068; H -0.456 -4.724 -4.011; O -1.229 -3.648 1.384; H -1.486 -4.035 0.494; H -0.780 -4.362 1.863; O 2.533 -3.013 0.037; H 3.244 -2.325 0.126; H 2.801 -3.750 0.608; O -2.062 4.448 -3.351; H -2.960 4.474 -3.716; H -1.679 5.354 -3.492; O -1.836 3.507 -0.674; H -1.951 3.868 -1.577; H -1.534 2.589 -0.826; O 4.080 -0.809 0.319; H 4.752 -0.625 -0.356; H 3.294 -0.287 0.044; O -0.892 6.866 -3.666; H -1.269 7.555 -3.096; H -0.952 7.231 -4.563; O 2.177 -0.644 -3.118; H 3.004 -0.264 -3.450; H 1.461 -0.232 -3.650; O -3.488 -2.627 2.463; H -2.662 -3.086 2.152; H -4.139 -3.329 2.624; O 2.069 -3.410 -2.714; H 2.117 -2.461 -2.969; H 2.225 -3.388 -1.744; O -4.469 -3.539 -1.531; H -4.458 -3.121 -2.406; H -4.558 -2.794 -0.910"}, {"species": "[VO(C₆H₆O₇)(OH)(H₂O)]", "spin": "singlet", "coordination_number": 6, "shape": "distorted octahedral", "opposite_each_other": ["H₂O and alcohol O of C₆H₆O₇", "O and carboxyl O (like atom 4) of C₆H₆O₇", "OH and carboxyl O (like atom 2) of C₆H₆O₇"], "bonds_to_the_centre": [{"donor": "alcohol O of C₆H₆O₇", "B3LYP-D4_lengths_Å": [1.809], "ωB97M-V_bond_orders": [0.86]}, {"donor": "carboxyl O (like atom 2) of C₆H₆O₇", "B3LYP-D4_lengths_Å": [1.968], "ωB97M-V_bond_orders": [0.47]}, {"donor": "carboxyl O (like atom 4) of C₆H₆O₇", "B3LYP-D4_lengths_Å": [2.537], "ωB97M-V_bond_orders": [0.09]}, {"donor": "O", "B3LYP-D4_lengths_Å": [1.576], "ωB97M-V_bond_orders": [2.06]}, {"donor": "OH", "B3LYP-D4_lengths_Å": [1.795], "ωB97M-V_bond_orders": [0.96]}, {"donor": "H₂O", "B3LYP-D4_lengths_Å": [2.076], "ωB97M-V_bond_orders": [0.33]}], "ωB97M-V_charges_e": {"V": 1.47, "C₆H₆O₇": -0.92, "OH": -0.32, "H₂O": 0.21, "O": -0.44}, "the_ligands'_movable_protons_are_on": {"carboxyl O (like atom 4)": 2}, "most_positive_proton": {"on": "O", "ωB97M-V_charge_e": 0.45, "B3LYP-D4_bond_length_Å": 0.973}, "ωB97M-V_levels_eV": {"highest filled": -10.221, "lowest empty": -0.941}, "ωB97M-V_dipole_D": 15.31, "ωB97M-V_SMD_solvation_energy_kJ_per_mol": -193.4, "B3LYP-D4_zero_point_energy_kJ_per_mol": 454.2, "symmetry_number": 0.5, "searched": {"relaxations by the learned potential": 308, "constitutions ranked by DFT": 32, "forms that DFT began to relax": 9}, "other_forms": [{"form": "[VO(C₆H₇O₇)(OH)₂]", "spin": "singlet", "shape": "octahedral", "donors": {"alcohol OH of C₆H₇O₇": 1, "carboxyl O (like atom 4) of C₆H₇O₇": 1, "carboxyl O (like atom 2) of C₆H₇O₇": 1, "OH": 2, "O": 1}, "the_ligands'_movable_protons_are_on": {"alcohol O, bound to the centre": 1, "carboxyl O (like atom 4)": 2}, "free_energy_above_it_with_no_outer_waters_kJ_per_mol": {"ωB97M-V": 7.6, "PBE0-D3(BJ)": 10.0, "r²SCAN-D4": 12.9, "LC-ωPBE-D3(BJ)": 6.7}}, {"form": "[VO(C₆H₆O₇)(OH)(H₂O)]", "spin": "singlet", "shape": "octahedral", "donors": {"alcohol O of C₆H₆O₇": 1, "carboxyl O (like atom 4) of C₆H₆O₇": 1, "carboxyl O (like atom 2) of C₆H₆O₇": 1, "OH": 1, "H₂O": 1, "O": 1}, "the_ligands'_movable_protons_are_on": {"carboxyl O (like atom 4)": 1, "carboxyl O (like atom 2)": 1}, "free_energy_above_it_with_no_outer_waters_kJ_per_mol": {"ωB97M-V": 11.8, "PBE0-D3(BJ)": 11.3, "r²SCAN-D4": 12.4, "LC-ωPBE-D3(BJ)": 12.2}}], "B3LYP-D4_harmonic_wavenumbers_cm⁻¹": "40i 62 63 72 102 108 129 144 150 179 200 220 230 255 265 272 283 299 314 360 376 403 454 457 486 494 500 537 557 575 597 639 664 687 694 703 712 749 818 852 895 929 934 949 1050 1074 1091 1159 1182 1208 1221 1260 1266 1282 1331 1373 1380 1402 1409 1561 1714 1746 1776 3060 3064 3114 3118 3718 3721 3728 3729 3800", "B3LYP-D4_atoms_Å": "V 0.000 0.000 0.000; O 1.714 0.426 0.389; C 2.103 1.779 0.448; C 2.660 2.243 -0.910; C 1.726 2.018 -2.072; O 0.660 1.424 -1.993; O 2.104 2.489 -3.253; C 3.182 1.966 1.515; C 2.743 1.576 2.908; O 1.586 1.455 3.256; O 3.718 1.392 3.804; C 0.808 2.573 0.777; O -0.261 1.843 0.638; O 0.813 3.757 1.076; H 2.926 3.311 -0.869; H 3.592 1.693 -1.123; H 4.076 1.390 1.232; H 3.486 3.025 1.553; O 0.179 -1.199 -1.324; O -1.870 0.479 -0.763; O -0.456 -0.915 1.200; H 2.958 2.956 -3.215; H 4.604 1.502 3.414; H 0.449 -0.816 -2.178; H -2.074 0.122 -1.645; H -2.067 1.432 -0.787", "forms_compared_with_outer_waters": {"about": "Each is from its own search, and as DFT left it. Their free energies are by ωB97M-V and the learned potential's vibrations, and are unsure by about 10 kJ/mol. ", "forms": [{"form": "[VO(C₆H₆O₇)(OH)(H₂O)]", "spin": "singlet", "shape": "octahedral", "donors": {"alcohol O of C₆H₆O₇": 1, "carboxyl O (like atom 4) of C₆H₆O₇": 1, "carboxyl O (like atom 2) of C₆H₆O₇": 1, "OH": 1, "H₂O": 1, "O": 1}, "the_ligands'_movable_protons_are_on": {"carboxyl O (like atom 4)": 2}, "free_energy_kJ_per_mol": 0}, {"form": "[VO(C₆H₇O₇)(OH)₂]", "spin": "singlet", "shape": "octahedral", "donors": {"alcohol OH of C₆H₇O₇": 1, "carboxyl O (like atom 4) of C₆H₇O₇": 1, "carboxyl O (like atom 2) of C₆H₇O₇": 1, "OH": 2, "O": 1}, "the_ligands'_movable_protons_are_on": {"alcohol O, bound to the centre": 1, "carboxyl O (like atom 4)": 2}, "free_energy_kJ_per_mol": 8}]}, "its_clusters_with_outer_waters": [{"hydrogen_bonds_given_to_the_outer_waters": 5, "hydrogen_bonds_taken_from_them": 7, "ωB97M-V_charge_on_them_e": 0.25, "B3LYP-D4_bonds_to_the_centre_Å": {"alcohol O of C₆H₆O₇": [1.836], "carboxyl O (like atom 2) of C₆H₆O₇": [2.005], "carboxyl O (like atom 4) of C₆H₆O₇": [2.468], "O": [1.583], "OH": [1.785], "H₂O": [1.988]}, "ωB97M-V_chemical_potential_less_that_with_no_outer_waters_kJ_per_mol": -34.2}], "the_first_cluster's_B3LYP-D4_atoms_Å": "V 0.000 0.000 0.000; O 1.760 0.442 0.286; C 2.196 1.766 0.087; C 2.736 1.949 -1.340; C 1.668 1.708 -2.379; O 0.656 1.062 -2.129; O 1.840 2.188 -3.592; C 3.286 2.099 1.118; C 2.792 1.780 2.516; O 1.892 2.438 3.032; O 3.321 0.768 3.163; C 0.933 2.649 0.255; O -0.149 1.963 0.384; O 0.973 3.880 0.188; H 3.179 2.944 -1.454; H 3.538 1.213 -1.512; H 4.193 1.534 0.870; H 3.514 3.173 1.068; O 0.148 -1.422 -1.070; O -1.813 0.397 -0.712; O -0.387 -0.682 1.375; H 2.604 2.864 -3.682; H 4.011 0.222 2.641; H 0.064 -1.306 -2.052; H -2.252 -0.378 -1.184; H -1.932 1.197 -1.342; O -2.898 -1.504 -2.171; H -2.919 -2.376 -1.747; H -2.145 -1.545 -2.809; O 3.645 -1.531 -0.211; H 3.098 -2.349 -0.186; H 2.979 -0.815 -0.117; O -0.325 0.864 3.891; H 0.446 1.434 3.696; H -0.416 0.320 3.088; O 0.441 5.443 -3.549; H 1.209 5.505 -2.935; H 0.613 4.641 -4.067; O 2.484 5.416 -1.659; H 2.067 4.891 -0.940; H 2.780 6.243 -1.249; O -0.802 1.374 -4.652; H 0.093 1.748 -4.545; H -1.066 1.574 -5.563; O -1.241 4.654 -1.487; H -0.572 4.442 -0.805; H -0.704 4.971 -2.252; O 1.702 -3.545 -0.197; H 1.765 -4.213 -0.897; H 1.067 -2.875 -0.540; O -0.621 -1.238 -3.694; H -0.662 -0.344 -4.111; H -0.337 -1.848 -4.391; O -2.254 2.294 -2.387; H -1.872 3.156 -2.074; H -1.761 2.057 -3.203; O 5.032 -0.733 1.947; H 4.560 -1.137 1.167; H 5.260 -1.473 2.530; O 3.635 4.034 -3.778; H 3.342 4.623 -3.043; H 3.491 4.545 -4.590"}], "run_times": ["a search by a learned potential (OrbMol-v2, with a cheap continuum), with single points and forces by B3LYP-D4 in C-PCM water in PySCF, 2 runs (32 to 36 atoms): 1,059 to 1,100 s each on 16 vCPUs (Intel Xeon).", "relaxation of the likeliest forms by B3LYP-D4 in C-PCM water, in PySCF, 2 runs (29 to 33 atoms): 833 to 1,043 s each on 16 vCPUs (AMD EPYC).", "a search by a learned potential (OrbMol-v2, with a cheap continuum), with single points by B3LYP-D4 in C-PCM water in PySCF (3 atoms): 18 s on 8 vCPUs (AMD EPYC).", "relaxation of the likeliest forms by B3LYP-D4 in C-PCM water, in PySCF (3 atoms): 17 s on 4 vCPUs (AMD EPYC).", "vibrations by B3LYP-D4 in C-PCM water, in PySCF (3 atoms): 5 s on 4 vCPUs (AMD EPYC).", "def2-TZVPD single points in PySCF, in four functionals in SMD water, and in ωB97M-V also in C-PCM and a vacuum (3 atoms): 11 s on 4 vCPUs (AMD EPYC).", "def2-TZVPD single points in PySCF, in four functionals in SMD water, and in ωB97M-V also in C-PCM and a vacuum, 8 runs (26 to 30 atoms): 1,238 to 2,039 s each on 8 vCPUs (AMD EPYC, Intel Xeon).", "vibrations by B3LYP-D4 in C-PCM water, in PySCF, 5 runs (26 to 27 atoms): 1,173 to 1,841 s each on 16 vCPUs (AMD EPYC).", "vibrations by B3LYP-D4 in C-PCM water, in PySCF (30 atoms): 1,179 s on 32 vCPUs (AMD EPYC).", "a search for forms with more bound waters by a learned potential (OrbMol-v2, with a cheap continuum), with single points by B3LYP-D4 in C-PCM water in PySCF, 2 runs (29 to 33 atoms): 135 to 157 s each on 8 vCPUs (AMD EPYC, Intel Xeon).", "a search of outer waters by a learned potential (OrbMol-v2, with a cheap continuum), 4 runs (62 to 66 atoms): 1,249 to 1,863 s each on 32 vCPUs (AMD EPYC, Intel Xeon).", "relaxation with outer waters by B3LYP-D4 in C-PCM water, in PySCF, 8 runs (62 to 66 atoms): 1,256 to 3,864 s each on 32 vCPUs (AMD EPYC, Intel Xeon).", "a search of outer waters by a learned potential (OrbMol-v2, with a cheap continuum), with a closed-shell stand-in for the centre, 4 runs (62 to 66 atoms): 1,633 to 2,237 s each on 32 vCPUs (AMD EPYC).", "def2-TZVPD single points in PySCF, in three functionals in SMD water (66 atoms): 1,490 s on 60 vCPUs (AMD EPYC).", "def2-TZVPD single points in PySCF, in three functionals in SMD water, 3 runs (62 to 63 atoms): 2,103 to 2,994 s each on 32 vCPUs (Intel Xeon).", "vibrations with outer waters by B3LYP-D4 in C-PCM water, in PySCF, 8 runs (62 to 63 atoms): 3,095 to 7,074 s each on 32 vCPUs (AMD EPYC, Intel Xeon)."]}